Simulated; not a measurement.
{"formula": "Hf2CrPd9", "space_group": "P4/mmm", "property": "orbital make-up of the electronic states", "method": {"name": "r²SCAN, with Löwdin's projections of the states", "program": "our DFT code", "known_error": "In our tests on 61 crystals, our DFT code and VASP agreed within 0.05 eV on a centre and 1 point on a share nine times in ten, but another choice of orbitals often changes a share by 10 to 60% of itself, and typically moves a centre by 0.1 eV, or by 0.3 for an early metal's d and 0.7 for a metal's p."}, "notes": ["Our DFT code projects the states on free atoms' orbitals, made orthogonal by Löwdin's method, and our own script averages over energy, so counts and shares are approximate.", "A shell's centre is the mean energy of the middle 80% of its filled states, over all its element's atoms, and its marks are the means around their 10% and 90% points. Its count includes its share of the bonds, so a formally empty shell has one too.", "Energies are from the Fermi level, and states are counted down to −12 eV, or −17 for Hf 5d and Cr 3d. A shell may have gaps between its marks, so its centre is a mean and needn't be a level. Weight in a distant band can pull a mark far out, and the centre too.", "Densities of states are of both spins, and are converged to about 5%, except beside narrow peaks and in dips. Those at the Fermi level are averaged over about 0.1 eV, so beside a steep edge they take in its tail.", "The rest of the states lies in shells that aren't named, such as most elements' outer s, or in no orbital, as between the atoms. Most metals' empty p shells aren't projected on, so their neighbours' counts and shares take in part of that weight.", "These states are calculated without spin–orbit coupling, which would split Hf 5d.", "The remaining notes are on the crystal's structure and ground state.", "r²SCAN can give a metal moments that are too large, or that the real one lacks, and can choose the wrong order."], "caution": "The crystal's structure or ground state is in some doubt; see the notes after the results.", "structure": {"cell": {"a": 3.964, "c": 11.838}, "sites": [["Hf", "2g", 0, 0, 0.3279], ["Cr", "1a", 0, 0, 0], ["Pd", "1c", 0.5, 0.5, 0], ["Pd", "2e", 0, 0.5, 0.5], ["Pd", "2h", 0.5, 0.5, 0.3334], ["Pd", "4i", 0, 0.5, 0.1659]], "relaxed_in": "r²SCAN", "starting_structure": "a calculated one from the Alexandria database"}, "values": {"filled_shells": {"Hf 5d": {"electrons_per_atom": 2.7, "centre_eV": -3.29, "lower_mark_eV": -5.2, "upper_mark_eV": -0.8}, "Cr 3d": {"electrons_per_atom": 4.8, "centre_eV": -1.51, "lower_mark_eV": -4.0, "upper_mark_eV": -0.2}, "Pd 4d": {"electrons_per_atom": 9.3, "centre_eV": -3.04, "lower_mark_eV": -4.9, "upper_mark_eV": -1.1}}, "states_at_the_fermi_level_per_eV_per_atom": 0.4, "mean_states_per_eV_per_atom_in_ranges_from_the_fermi_level": {"−1.5 to 0 eV": 1.01, "−0.3 to 0 eV": 0.7, "0 to 0.3 eV": 0.28, "0 to 1.5 eV": 0.2}, "shares_at_the_fermi_level_percent": {"Pd 4d": 33, "Cr 3d": 32, "Hf 5d": 12, "the rest": 23}, "states_at_the_fermi_level_per_eV_per_atom_of_its_element": {"Hf 5d": 0.29, "Cr 3d": 1.52, "Pd 4d": 0.18}}, "ground_state": {"method": "r²SCAN", "program": "our DFT code", "energy_above_hull_meV_per_atom": 0, "magnetic_order": "antiferromagnetic"}, "notes_on_the_results": {"notes": ["Within 1.5 eV of the Fermi level the density of states, per eV and atom and averaged over about 0.1 eV, is highest (1.21) at the lower end of that range. Within 1.5 eV of the Fermi level it is lowest (0.077) at +1.05 eV.", "The remaining notes are on the crystal's structure and ground state.", "A non-collinear magnetic order, of which none was calculated, is likely to be lower.", "In its magnetic order, a distortion shifts atoms by up to 0.01 Å, which is averaged out in the structure that is given."]}, "run_times": {"this_property": ["Our DFT code, r²SCAN single point with density of states (48 atoms, 81 k-points, 510-point k-mesh for the density of states, spin-polarised): 17 min on 16 vCPUs (AMD EPYC)."]}}